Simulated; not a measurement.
{"formula": "Cs2NiPu3O12", "space_group": "P-1", "property": "Bader charges", "method": {"name": "r²SCAN+U (U = 2.4 eV on Ni and 1 eV on Pu), with Bader's analysis of the density", "program": "our DFT code", "known_error": "In our tests on over 100 crystals, our DFT code's and VASP's mean charges of an element differed by 0.01 e in the median, and by about 0.3 e at most, in perchlorates, where our DFT code's match a calculation with all the electrons."}, "notes": ["Sites are numbered by element in the order of the structure's list, and are given only where an element's atoms differ by 0.05 e or more.", "A Bader charge is not an oxidation state: in a salt it's usually smaller, and in an alloy it also counts how the atoms share the space.", "Our own script averages the atoms' charges, and gives any maximum of the density on a bond between two like atoms of a non-metal or metalloid to those atoms.", "The values leave out spin–orbit coupling.", "The remaining notes are on the crystal's structure and ground state.", "In our tests on oxides, the gap in r²SCAN with a U missed measured ones by 0.5 eV on average, and was about as often too wide as too narrow.", "With spin–orbit coupling a gap in r²SCAN+U is usually too narrow, so it needn't be nearer the real one than the gap without.", "r²SCAN+U can choose the wrong magnetic order, or give one to a crystal that really has none.", "With a U, an order of the d orbitals can distort a crystal far more than it really does."], "caution": "The crystal's structure or ground state is in some doubt; see the notes after the results.", "structure": {"cell": {"a": 7.297, "b": 7.348, "c": 7.363, "alpha": 64.96, "beta": 64.75, "gamma": 64.94}, "sites": [["Cs", "2i", 0.3691, 0.3809, 0.3699], ["Ni", "1a", 0, 0, 0], ["Pu", "1b", 0, 0, 0.5], ["Pu", "1c", 0, 0.5, 0], ["Pu", "1d", 0.5, 0, 0], ["O", "2i", 0.0462, 0.0683, 0.6899], ["O", "2i", 0.0556, 0.6629, 0.6957], ["O", "2i", 0.066, 0.6898, 0.051], ["O", "2i", 0.3001, 0.937, 0.3513], ["O", "2i", 0.3154, 0.9501, 0.9291], ["O", "2i", 0.3294, 0.3169, 0.9366]], "relaxed_in": "r²SCAN+U (U = 2.4 eV on Ni and 1 eV on Pu)", "starting_structure": "a calculated one from the Alexandria database"}, "values": {"mean_charges_e": {"Cs": 0.92, "Ni": 1.45, "Pu": 2.76, "O": -0.97}, "charges_of_unlike_sites_e": {"Pu1": 2.79, "Pu2": 2.79, "Pu3": 2.71, "O1": -0.91, "O2": -1.01, "O3": -0.92, "O4": -0.99, "O5": -0.92, "O6": -1.04}, "mean_basin_volumes_Å3": {"Cs": 38.4, "Ni": 8.5, "Pu": 13.5, "O": 15.2}}, "ground_state": {"method": "r²SCAN+U", "program": "our DFT code", "energy_above_hull_meV_per_atom": 47, "magnetic_order": "ferromagnetic"}, "notes_on_the_results": {"notes": ["The remaining notes are on the crystal's structure and ground state.", "The crystal's relaxation began in space group R-3m with 18 atoms in the primitive cell, and didn't keep that symmetry.", "The ground state's moments on plutonium are the spins alone, without the orbital moments that spin–orbit coupling brings. The real moments on plutonium, and their order, may be quite different, or they may vanish."]}, "run_times": {"this_property": ["Our DFT code, r²SCAN+U single point with Bader charges (18 atoms, 144 k-points, spin-polarised): 46 s on 16 vCPUs (AMD EPYC)."]}}